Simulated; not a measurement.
{"series": "Sc on C's site in diamond, at each charge, as a scatterer of heat", "what_changes": "the charge", "about": "These values are gathered from the members' own records, and the series may have further members that aren't given here. A pair of members is compared in the methods that have both. The methods disagree on it if two put it in opposite orders, each by more than any stated margin, and it's otherwise too close to tell if one is within that margin. Signs are counted likewise. A percentage is null where the mean size is within the margin. Agreement between methods doesn't show that they're right.", "quantities": [{"quantity": "the thermal resistivity that 1e20 defects per cm³ add at 300 K, in m K/kW", "methods_and_checks": ["Each value is from VASP's force constants in that method, our T-matrix for one defect, and phono3py's Boltzmann equation, with our own sum over the three lowest branches. HSE06 and PBEsol take part of their force constants from r²SCAN, so the three aren't independent. Scattering by free carriers is left out, and for dopants that give them the measured added resistivity is typically four times r²SCAN's. For other impurities r²SCAN's is typically off by a factor of 1.6, either way. Both missed our pass mark of 1.5. Defects nearly always lower the conductivity, so the tally of signs says little here."], "members": [{"member": "a charge of +1", "note": "It's rough in r²SCAN and HSE06, for a reason that its own record gives.", "r²SCAN": 1.79, "HSE06": 1.63}, {"member": "a charge of −1", "r²SCAN": 1.86, "HSE06": 1.74, "PBEsol": 1.83}], "agreement": {"all methods": {"on_each_member's_sign": {"agree": 2, "disagree": 0}, "on_each_pair's_order": {"agree": 1, "disagree": 0}}, "HSE06 against r²SCAN": {"on_each_member's_sign": {"agree": 2, "disagree": 0}, "on_each_pair's_order": {"agree": 1, "disagree": 0}, "mean_difference": -0.14, "mean_absolute_difference_as_percent_of_the_mean_size": 7.7, "mean_absolute_difference_in_changes_between_members_as_percent_of_their_mean_size": 57.1}}}, {"quantity": "the fall in the conductivity, as a mean over directions, at 300 K with 1e20 defects per cm³, in per cent", "methods_and_checks": ["Each value is from VASP's force constants in that method, our T-matrix for one defect, and phono3py's Boltzmann equation, with our own sum over the three lowest branches. HSE06 and PBEsol take part of their force constants from r²SCAN, so the three aren't independent. Scattering by free carriers is left out, and for dopants that give them the measured added resistivity is typically four times r²SCAN's. For other impurities r²SCAN's is typically off by a factor of 1.6, either way. Both missed our pass mark of 1.5. Defects nearly always lower the conductivity, so the tally of signs says little here."], "members": [{"member": "a charge of +1", "note": "It's rough in r²SCAN and HSE06, for a reason that its own record gives.", "r²SCAN": 80.1, "HSE06": 80.4}, {"member": "a charge of −1", "r²SCAN": 80.7, "HSE06": 81.4, "PBEsol": 80.3}], "agreement": {"margin": 1.0, "all methods": {"on_each_member's_sign": {"agree": 2, "disagree": 0}, "on_each_pair's_order": {"agree": 0, "disagree": 0, "too_close_to_tell": 1}}, "HSE06 against r²SCAN": {"on_each_member's_sign": {"agree": 2, "disagree": 0}, "on_each_pair's_order": {"agree": 0, "disagree": 0, "too_close_to_tell": 1}, "mean_difference": 0.5, "mean_absolute_difference_as_percent_of_the_mean_size": 0.6, "mean_absolute_difference_in_changes_between_members_as_percent_of_their_mean_size": null}}}, {"quantity": "the guest's mean stiffness against being moved alone, as a change in per cent from that of the atom that it replaces", "methods_and_checks": ["Each value is from VASP's force constants in that method, our T-matrix for one defect, and phono3py's Boltzmann equation, with our own sum over the three lowest branches. HSE06 and PBEsol take part of their force constants from r²SCAN, so the three aren't independent. Scattering by free carriers is left out, and for dopants that give them the measured added resistivity is typically four times r²SCAN's. For other impurities r²SCAN's is typically off by a factor of 1.6, either way. Both missed our pass mark of 1.5."], "members": [{"member": "a charge of +1", "note": "It's rough in r²SCAN and HSE06, for a reason that its own record gives.", "r²SCAN": -23.0, "HSE06": -24.0}, {"member": "a charge of −1", "r²SCAN": -30.0, "HSE06": -33.0, "PBEsol": -32.0}], "agreement": {"margin": 2.0, "all methods": {"on_each_member's_sign": {"agree": 2, "disagree": 0}, "on_each_pair's_order": {"agree": 1, "disagree": 0}}, "HSE06 against r²SCAN": {"on_each_member's_sign": {"agree": 2, "disagree": 0}, "on_each_pair's_order": {"agree": 1, "disagree": 0}, "mean_difference": -2.0, "mean_absolute_difference_as_percent_of_the_mean_size": 7.5, "mean_absolute_difference_in_changes_between_members_as_percent_of_their_mean_size": 28.6}}}]}